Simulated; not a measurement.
{"formula": "Cu2In2SeS3", "space_group": "C2", "property": "point defect", "of": {"defect": "Cu vacancy"}, "method": {"name": "r²SCAN supercell at one k-point, searched from several starting structures in PBEsol, corrected for its size, and set against HSE06's band edges", "program": "VASP 6.6.1, with our DFT code for the band edges and the permittivity, and pydefect 0.10.1 for the correction", "known_error": "This sort of defect wasn't checked systematically, but donors' levels deeper than 0.1 eV were 0.4 eV from measured ones on average, and anion vacancies' 0.6 eV; formation energies were 0.5 eV off for Schottky and Frenkel pairs, nearly all in halides, and a like calculation of neutral oxygen vacancies was 0.8 eV off."}, "notes": ["The remaining notes are on the crystal's structure and ground state.", "r²SCAN puts Cu's and Ag's filled d levels too high, so such a compound's gap is typically 0.6 to 1.1 eV too narrow, and can close."], "caution": "Some of these results are doubtful; see the notes after them.", "structure": {"cell": {"a": 12.565, "b": 5.593, "c": 5.586, "beta": 116.28}, "sites": [["Cu", "4c", 0.1324, 0, 0.3984], ["In", "4c", 0.1263, 0.4805, 0.8717], ["Se", "2a", 0, 0.7727, 0], ["S", "2b", 0, 0.2086, 0.5], ["S", "4c", 0.25, 0.7368, 0.7243]], "relaxed_in": "r²SCAN", "starting_structure": "a calculated one from the Open Quantum Materials Database"}, "values": {"host_band_gap_eV": 1.09, "stable_charges": [0, -1], "transition_levels": [{"charges": "0/-1", "above_valence_band_eV": 0.05, "below_conduction_band_eV": 1.04, "kind": "shallow acceptor"}], "formation_energy_with_fermi_level_at_valence_band_top_eV": {"0": 0.78, "-1": 0.83}, "formation_energy_with_fermi_level_in_mid_gap_eV": 0.28, "growth_for_these_energies": {"favours_the_defect": "most", "chemical_potentials_from_elements_at_0_K_eV": {"Cu": -0.49}, "in_equilibrium_with": ["elemental Se", "solid CuInS₂ from the Materials Project", "solid CuIn₅Se₈ (structure by analogy)"]}, "opposite_growth": {"chemical_potentials_from_elements_at_0_K_eV": {"Cu": 0.0}, "in_equilibrium_with": ["elemental Cu"], "adds_to_formation_energy_eV": 0.49}}, "ground_state": {"method": "r²SCAN", "program": "our DFT code", "energy_above_hull_meV_per_atom": 3, "magnetic_order": "none"}, "notes_on_the_results": {"notes": ["Charges from +1 to −1 were calculated, in a supercell of 48 atoms whose images lie 10.5 Å apart. There, at one mean-value k-point, away from Γ, VASP relaxed six defect structures with PBEsol, and then, with r²SCAN, the best at each charge that the defect held. A relaxation stops, often at its first step in the second functional, once it is predicted to gain under 4 meV more in the first or 8 meV in the second, and that gain is counted. One that runs out of steps may have up to 50 meV left. The size correction (after Kumagai and Oba) uses a static permittivity of 11.1 to 11.9 by axis, from our DFT code's perturbation theory with r²SCAN. That functional gives this crystal a direct gap of only 0.29 eV, so the permittivity is a rough one, from a coarse k-mesh that avoids the points of high symmetry.", "Aligned by the mean electrostatic potential, HSE06's valence-band top lies 0.66 eV below r²SCAN's, and its conduction-band bottom 0.12 eV above r²SCAN's, whose gap is 0.30 eV with the supercell's settings. Unless it is said below, a deep level stays put while those edges move, so its depth changes by that edge's shift.", "The level (0/−1) is shallow: no deeper state of its hole was found by a search that began in PBEsol, and a hydrogen-like model with a calculated band mass of 0.47 free-electron masses binds it by roughly 0.047 eV.", "At a charge of −1, its 3 nearest S (at first 2.30 Å away) move by under 0.05 Å on average, and its nearest Se (at first 2.46 Å away) moves about 0.1 Å inwards.", "These energies put the crystal 3 meV per atom above its competing phases of other formulas, which is within the functional's error, so it is taken as level with them, which narrows the chemical potentials' range or fixes them.", "With the Fermi level less than 0.26 eV below the conduction-band bottom its energy is below zero, so it would form until it had pushed the Fermi level back."]}, "run_times": {"this_property": ["Our DFT code, r²SCAN single point (8 atoms, 48 k-points): 8 s on 4 vCPUs (AMD EPYC).", "Our DFT code, HSE06 single point (8 atoms, 100 k-points): 77 s on 16 vCPUs (AMD EPYC).", "Our DFT code, r²SCAN single point with band energies (8 atoms, 135 k-points, bands at 4 k-points): 17 s on 4 vCPUs (AMD EPYC).", "Our DFT code, r²SCAN DFPT permittivity and Born charges with their ground state (8 atoms, 48 k-points): 1.9 min on 16 vCPUs (AMD EPYC).", "Our DFT code, r²SCAN DFPT Γ-point phonons with their ground state (8 atoms, 48 k-points): 12 min on 16 vCPUs (AMD EPYC).", "pydefect, finite-size charge corrections, 5 runs: 1 to 2 s each on 4 vCPUs (AMD EPYC), summing to 8 s.", "Its runs, timed or not, include those on the perfect crystal, and any on an element, but not those behind its hull of competing phases."]}}